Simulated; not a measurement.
{"material": "amorphous Si₂N₂O", "defect": "S in place of O", "method": "These results are calculated by density functional theory, in the hybrid HSE06 unless a key names another functional. The film is modelled by 6 periodic cells, with no surface, which were chosen from 32 for a low energy, a wide gap and few dangling bonds. First the learned potential PET-MAD-S 1.6 quenched 1 from the melt at about 60 K/ps, with springs to keep hot anions from pairing; learned NEP potentials quenched 5 from the melt at about 4 K/ps and a chosen density, with springs against gas molecules, and the learned PET-MAD-S 1.6 annealed those. r²SCAN then aged each by keeping whichever of over 100 local disturbances lowered it, and r²SCAN+rVV10 relaxed it to zero stress. Plain r²SCAN then relaxed its atoms once more. Each site is a random O atom of a cell. The film only relaxes about the defect, and isn't melted or annealed with it, so an impurity that was there during growth may be bonded otherwise. Our plane-wave PAW DFT code relaxed each charge at fixed volume and spin, first in r²SCAN (500 eV) from distorted starts and from the neighbouring charges' structures, and then in HSE06 (450 eV) from the best of those, at the k-point (¼, ¼, ¼), with Γ too for the band edges. Spin–orbit coupling and zero-point motion are left out. Charged cells have Kumagai and Oba's correction, and vertical levels that of Gake et al., both in our own code, with the film's dielectric constants from perturbation theory in r²SCAN, at Γ in one to three of its cells.", "known_error": "In our tests, mostly on vacancies, H and main-group guests in oxides and nitrides, a site's thermodynamic level in HSE06 moved by 0.05 eV in VASP at the same structures (root mean square), by 0.2 in a cell four times as large, and by 0.2 with 60% more starts, which moved a mean of six sites by 0.1. Most hardly moved, and a few by 1 eV or more. Those starts moved HSE06's vertical levels by 0.4 eV, and formation energies in both HSE06 and r²SCAN by 0.2, apart from two sites in Si₃N₄. Where we compared them, HSE06's gaps of such cells lay from about 1.5 eV under measured ones (SiO₂ and AlN) to about 1 over (Nb₂O₅), so whether a level near an edge is in a real film's gap isn't settled.", "check_against_measurements": "We found no measured level of an identified defect in an amorphous nitride. In HSE06, eleven vertical levels in amorphous oxides were 0.9 eV from measured absorption, photoemission and detrapping energies (root mean square), which misses our bar of 0.6, though an absorption also has the attraction that these leave out. The error in a change was 1.2 eV, against 2.1 for predicting none. HSE06's thermodynamic levels in two silicate glasses failed against redox potentials in melts: under 80% of pairs were in order, and changes were worse than predicting none. A melt compensates each charge and these cells don't, and the errors follow the defect's charge, by about 1 eV for each unit.", "definitions": "A level is the Fermi level at which two relaxed charges are equal in energy, whatever barrier lies between them. A vertical level keeps the atoms of its first charge, and has no attraction between electron and hole. Each method's edges are its own highest filled and lowest empty levels of the same cell with nothing added. They can be tail states, and they and the film's own traps can lie on the miscoordinated atoms that a fast quench leaves. U is the level at which a charge gains an electron less that at which it loses one. It is given only at sites where every carrier is on or beside the defect, so its mean needn't be the difference of the mean levels. A carrier counts as spread if under about half of it lies in a sphere of 15 atoms' volume. So small a cell can't hold a shallow, hydrogen-like state. A state with no unpaired electron is spin-restricted. Each method has its own state of each charge, which is the lowest that it found, except that one with a spread carrier has to be 0.7 eV lower to count, and one with a carrier trapped elsewhere 0.5 eV. Charges that weren't tried can be lower, as the film itself can trap further carriers. A bond is any contact within 0.45 Å of the covalent radii's sum that no third atom bridges at over 80°. Formation energies have the Fermi level at the method's own valence edge, and exchange atoms with orthorhombic S₈ and O₂ molecules. They leave out what the glass itself gained, where undoing the defect shows a gain. An atom's spin or share is that in its Voronoi cell.", "charges_tried": ["+2", "+1", "0", "−1"], "site": "1 of 6", "place_angstrom": [7.61, 0.08, 2.02], "bonds_of_the_O_that_was_there_in_r2scan": "Si at 1.63, Si at 1.65 Å", "the_host_cells_atoms_by_number_of_bonds_in_r2scan": {"N": {"3": 44}, "O": {"2": 22}, "Si": {"4": 44}}, "structure_before_relaxing_made_from_the_r2scan_host": {"lattice_angstrom": [[11.022, -0.137, 0.061], [-0.137, 10.921, 0.035], [0.061, 0.035, 10.791]], "positions_angstrom": {"N1": [3.45, 0.89, 3.95], "N2": [7.99, 3.3, 9.17], "N3": [1.53, 9.65, 4.34], "N4": [6.12, 5.06, 7.89], "N5": [3.49, 0.44, 9.02], "N6": [10.26, 2.83, 3.14], "N7": [5.55, 7.4, 6.23], "N8": [6.37, 1.04, 4.39], "N9": [5.03, 4.61, 10.49], "N10": [3.64, 9.05, 10.58], "N11": [4.93, 0.68, 6.58], "N12": [4.88, 2.7, 8.5], "N13": [4.54, 2.79, 2.05], "N14": [6.62, 2.12, 0.44], "N15": [1.38, 8.79, 1.58], "N16": [0.16, 9.2, 6.72], "N17": [6.08, 4.74, 2.17], "N18": [4.64, 6.94, 9.14], "N19": [0.5, 1.02, 10.42], "N20": [4.67, 9.4, 4.94], "N21": [1.73, 7.89, 9.53], "N22": [10.86, 1.03, 7.78], "N23": [0.22, 6.28, 5.93], "N24": [6.95, 2.76, 6.6], "N25": [2.53, 2.38, 7.16], "N26": [7.3, 9.43, 4.46], "N27": [10.36, 9.59, 9.31], "N28": [8.84, 5.11, 7.34], "N29": [10.56, 7.89, 3.03], "N30": [3.05, 0.75, 0.91], "N31": [2.53, 7.8, 6.18], "N32": [8.3, 6.75, 2.13], "N33": [10.37, 7.36, 0.24], "N34": [9.1, 0.98, 10.05], "N35": [9.21, 7.87, 5.26], "N36": [0.75, 1.43, 5.12], "N37": [8.6, 5.72, 10.04], "N38": [2.05, 6.96, 3.7], "N39": [0.64, 3.85, 7.04], "N40": [9.26, 0.19, 4.24], "N41": [9.79, 4.44, 0.94], "N42": [3.1, 6.57, 0.95], "N43": [4.09, 9.12, 7.78], "N44": [10.11, 7.2, 8.21], "O45": [8.88, 10.09, 6.84], "O46": [9.87, 9.85, 1.2], "O47": [10.54, 3.34, 9.5], "O48": [2.37, 10.61, 6.56], "O49": [6.84, 0.93, 8.58], "O50": [6.06, 7.17, 3.55], "O51": [3.49, 4.93, 3.18], "O52": [5.25, 3.57, 4.64], "O53": [3.29, 4.76, 8.22], "O54": [2.64, 5.07, 5.75], "O55": [0.96, 5.16, 2.22], "O56": [7.74, 3.3, 3.99], "O57": [2.48, 2.73, 9.91], "O58": [1.22, 2.88, 1.32], "O59": [0.76, 0.7, 2.84], "O60": [5.17, 0.2, 2.26], "O61": [9.73, 3.52, 5.61], "O62": [5.55, 10.76, 10.72], "O63": [5.86, 6.99, 0.84], "O64": [9.43, 5.41, 3.97], "O65": [7.38, 7.38, 8.23], "Si66": [5.92, 6.76, 7.84], "Si67": [9.25, 3.81, 4.11], "Si68": [10.39, 4.69, 6.56], "Si69": [5.65, 3.52, 0.91], "Si70": [5.9, 1.73, 7.52], "Si71": [6.59, 2.67, 4.93], "Si72": [6.59, 6.4, 2.18], "Si73": [6.31, 0.56, 1.16], "Si74": [4.82, 4.06, 3.15], "Si75": [1.79, 0.45, 4.12], "Si76": [10.37, 7.54, 6.53], "Si77": [-0.01, 8.1, 9.4], "Si78": [3.89, 10.71, 10.58], "Si79": [7.62, 0.06, 3.66], "Si80": [3.29, 2.1, 8.67], "Si81": [8.79, 9.6, 5.28], "Si82": [3.92, 1.23, 2.32], "Si83": [9.26, 6.14, 0.75], "Si84": [4.81, 4.37, 8.78], "Si85": [4.87, 0.24, 4.88], "Si86": [9.22, 4.12, 10.12], "Si87": [6.03, 8.3, 4.73], "Si88": [10.08, 10.69, 10.61], "Si89": [1.87, 6.44, 5.35], "Si90": [4.15, 8.36, 6.25], "Si91": [1.65, 9.28, 5.99], "Si92": [9.28, 7.0, 3.66], "Si93": [0.86, 2.12, 6.69], "Si94": [7.5, 4.04, 7.65], "Si95": [10.61, 1.26, 3.86], "Si96": [2.34, 4.12, 7.06], "Si97": [3.67, 10.72, 7.55], "Si98": [4.69, 6.29, 10.82], "Si99": [10.53, 1.73, 9.34], "Si100": [10.69, 8.48, 1.47], "Si101": [2.33, 8.04, 0.41], "Si102": [8.66, 6.42, 8.5], "Si103": [7.6, 1.76, 9.76], "Si104": [0.05, 3.86, 1.82], "Si105": [10.28, 10.24, 7.7], "Si106": [1.23, 8.39, 3.25], "Si107": [1.76, 1.75, 0.3], "Si108": [2.42, 5.86, 2.42], "Si109": [3.47, 8.23, 9.07], "S110": [7.61, 0.08, 2.02]}}, "gap_in_hse06_ev": 5.14, "gap_in_r2scan_ev": 4.16, "levels": [{"charges": "+2/+1", "above_valence_edge_in_hse06_ev": -0.36, "below_conduction_edge_in_hse06_ev": 5.5, "above_valence_edge_in_r2scan_ev": -0.85, "notes_on_hse06": ["Here it lies below the valence edge, so charge +2 is at best metastable."]}, {"charges": "+1/0", "above_valence_edge_in_hse06_ev": -0.1, "below_conduction_edge_in_hse06_ev": 5.23, "above_valence_edge_in_r2scan_ev": -0.18, "notes_on_hse06": ["Here it lies below the valence edge, so charge +1 is at best metastable."]}, {"charges": "0/−1", "above_valence_edge_in_hse06_ev": 4.74, "below_conduction_edge_in_hse06_ev": 0.39, "above_valence_edge_in_r2scan_ev": 3.91}], "vertical_levels": [{"from_charge": "+1", "to_charge": "0", "above_valence_edge_in_hse06_ev": 0.8, "below_conduction_edge_in_hse06_ev": 4.33}, {"from_charge": "−1", "to_charge": "0", "above_valence_edge_in_hse06_ev": 2.79, "below_conduction_edge_in_hse06_ev": 2.34}], "u_by_charge_in_hse06_ev": {"+1": 0.27, "0": 4.84}, "states_in_hse06": [{"charge": "+2", "unpaired_electrons": 0, "carriers": "on or beside the defect", "formation_energy_in_r2scan_ev": 5.05, "correction_included_in_hse06_ev": 1.04, "bonds_of_the_added_S": "Si at 2.05, Si at 2.15 Å", "other_minima": [{"uncorrected_energy_over_this_in_hse06_ev": -0.46, "unpaired_electrons": 2, "carriers": "some trapped elsewhere in the film"}, {"uncorrected_energy_over_this_in_hse06_ev": -0.38, "unpaired_electrons": 2, "carriers": "some trapped elsewhere in the film"}], "unpaired_electrons_tried_in_either_method": [0, 2], "starts": {"HSE06": 3, "r²SCAN": 13}, "largest_force_ev_per_angstrom": 0.03, "relaxed_positions_of_atoms_that_moved_over_0.15_angstrom": {"N5": [3.27, 0.48, 8.92], "N10": [3.13, 9.08, 10.33], "N14": [6.46, 1.97, 0.37], "N19": [0.51, 1.15, 10.34], "N21": [1.89, 8.11, 9.63], "N30": [2.91, 0.8, 0.89], "O46": [10.18, 9.95, 1.2], "O62": [5.13, 10.55, 10.6], "Si73": [6.07, 0.37, 0.94], "Si77": [-0.23, 8.25, 9.42], "Si78": [3.54, 10.82, 10.47], "Si101": [2.34, 7.85, 0.55], "Si107": [1.72, 1.9, 0.26], "Si109": [3.6, 8.15, 8.94], "S110": [7.69, -0.67, 1.64]}}, {"charge": "+1", "unpaired_electrons": 1, "carriers": "on or beside the defect", "formation_energy_in_r2scan_ev": 4.19, "correction_included_in_hse06_ev": 0.36, "bonds_of_the_added_S": "Si at 2.15, Si at 2.23 Å", "atoms_with_most_spin": [{"atom": "S110", "spin": 0.72}], "other_minima": [{"uncorrected_energy_over_this_in_hse06_ev": -0.39, "unpaired_electrons": 1, "carriers": "some trapped elsewhere in the film"}], "unpaired_electrons_tried_in_either_method": [1], "starts": {"HSE06": 3, "r²SCAN": 12}, "largest_force_ev_per_angstrom": 0.018, "relaxed_positions_of_atoms_that_moved_over_0.15_angstrom": {"N5": [3.32, 0.44, 8.99], "N26": [7.28, 9.43, 4.67], "O62": [5.35, 10.87, 10.53], "Si73": [6.18, 0.58, 0.94], "Si78": [3.72, 10.72, 10.54], "Si79": [7.58, 0.04, 3.88], "S110": [7.66, -0.72, 1.79]}}, {"charge": "0", "unpaired_electrons": 0, "lowest_of_the_charges_tried_at_fermi_levels": "below 4.74 eV", "formation_energy_in_r2scan_ev": 4.02, "bonds_of_the_added_S": "Si at 2.05, Si at 2.12 Å", "unpaired_electrons_tried_in_either_method": [0], "starts": {"HSE06": 1, "r²SCAN": 9}, "largest_force_ev_per_angstrom": 0.02, "relaxed_positions_of_atoms_that_moved_over_0.15_angstrom": {"N5": [3.34, 0.44, 8.99], "N26": [7.27, 9.43, 4.66], "O46": [10.16, 9.91, 1.17], "O62": [5.35, 10.88, 10.56], "Si73": [6.19, 0.53, 1.01], "Si78": [3.73, 10.73, 10.55], "S110": [7.78, -0.53, 1.74]}}, {"charge": "−1", "unpaired_electrons": 1, "carriers": "on or beside the defect", "lowest_of_the_charges_tried_at_fermi_levels": "above 4.74 eV", "formation_energy_in_r2scan_ev": 7.93, "correction_included_in_hse06_ev": 0.17, "bonds_of_the_added_S": "Si at 2.02, Si at 2.54 Å", "atoms_with_most_spin": [{"atom": "Si79", "spin": 0.44, "from_the_added_atom_angstrom": 2.5, "bonds": "N at 1.81, N at 1.82, N at 1.83, S at 2.54 Å"}, {"atom": "S110", "spin": 0.28}], "unpaired_electrons_tried_in_either_method": [1], "starts": {"HSE06": 1, "r²SCAN": 12}, "largest_force_ev_per_angstrom": 0.008, "relaxed_positions_of_atoms_that_moved_over_0.15_angstrom": {"N5": [3.25, 0.42, 8.99], "O46": [10.23, 9.96, 1.2], "O62": [5.26, 11.0, 10.5], "Si73": [6.27, 0.38, 0.97], "Si78": [3.69, 10.73, 10.55], "S110": [7.64, -1.08, 1.26]}}]}